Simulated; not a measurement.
{"formula": "Pd3Zn2Si", "space_group": "Cmmm", "property": "optical response and colour of a metal", "method": {"name": "r²SCAN", "program": "our DFT code", "known_error": "In our tests on 21 metals, its reflectance near 633 nm missed the measured one by 4 percentage points in the median, but by 19 to 28 in copper, TiN and AuAl₂, and in an earlier test by 38 in VN."}, "notes": ["The spectrum is that of independent particles, without local fields or spin–orbit coupling. The free electrons' damping isn't calculated, but taken as 0.1 eV. The transitions between bands are smeared by 0.1 eV, and their lifetimes, which would smooth peaks and dips, are left out.", "A reflectance is a flat surface's at normal incidence, and the colour is that of its mirror reflection in daylight. They and ε are means over polarisations. The film is free-standing and has that mean ε, and the sunlight is AM1.5G. The sphere is far smaller than the wavelength, and a value for a range is a mean over photon energy.", "The lowest plasmon is taken as the first energy at which ε₁ rises through zero with an ε₂ under 2, or under 5 if that zero is sharp. The strongest peak of energy loss can lie far higher. Over 8 eV ε₁ often grazes zero, so the plasmon can be many eV wide, and another zero could have counted. Its energy hasn't been tested against measurement."], "structure": {"cell": {"a": 4.201, "b": 12.637, "c": 6.274}, "sites": [["Pd", "4k", 0, 0, 0.2563], ["Pd", "8n", 0, 0.3267, 0.2724], ["Zn", "2b", 0.5, 0, 0], ["Zn", "2c", 0.5, 0, 0.5], ["Zn", "4i", 0, 0.1665, 0], ["Si", "4j", 0, 0.1587, 0.5]], "relaxed_in": "r²SCAN", "starting_structure": "a calculated one from the Alexandria database"}, "values": {"unscreened_plasma_energy_of_free_electrons_eV": 6.7, "least_unscreened_plasma_energy_over_polarisations_eV": 6.33, "polarisation_of_plasmon_and_onset": "along c", "lowest_plasmon_eV": 17.61, "interband_onset_eV": null, "reflectance_percent": {"450 nm": 33, "550 nm": 54, "633 nm": 74, "650 nm": 77}, "permittivity_at_633_nm": {"ε1": -8.6, "ε2": 4.7}, "interband_ε2": {"0.5 eV": 51, "0.75 eV": 45, "1 eV": 19, "1.25 eV": 8.9, "1.5 eV": 5.3, "2 eV": 4.2, "3 eV": 6.6, "5 eV": 6.3}, "plasmonic_quality_−ε1/ε2_at_633_nm": 1.8, "colour_CIELAB": {"L*": 79, "a*": 8, "b*": 24, "C*": 26}, "sunlight_absorbed_by_an_opaque_piece_percent": 28, "daylight_through_a_10_nm_film_percent": 56, "width_of_hyperbolic_range_eV": 0.0, "absorption_of_a_small_sphere_in_water_um2_per_um3": {"400 to 700 nm": 34, "700 to 1350 nm": 2.4}, "mean_interband_ε2_from_800_to_2500_nm": 24}, "ground_state": {"method": "r²SCAN", "program": "our DFT code", "energy_above_hull_meV_per_atom": 50, "magnetic_order": "none"}, "repeats": [{"of": "a metal's optical spectrum", "report": ["Where the record gives no value, any figure that this repeat has for it isn't a value either.", "Optical spectrum by independent particles, in VASP with r²SCAN, on the structure that r²SCAN relaxed in our DFT code, without local fields or spin–orbit coupling. It takes from our DFT code what the highest bands add to ε₁. The free electrons' damping isn't calculated, but taken as 0.1 eV. VASP smears the transitions by 0.25 eV, against 0.1 in our DFT code, so more of the lowest ones' absorption can show at 0.5 eV. VASP's usual k-meshes left some of the spectrum's values unsettled, so they are all from a denser run.", "The free electrons' plasma energy is 6.60 eV (6.7 along a, 6.1 along b and 7.0 along c). The plasmon is given for light polarised along c, where the crystal conducts best. That polarisation's ε₁ first rises through zero at 2.91 eV, but with an ε₂ of 6.4 that is too damped to count as a plasmon. The lowest zero that is sharp, or has little loss, is the plasmon at 17.52 eV.", "The transitions between bands give a mean ε₂ of 86 at 0.5 eV, 22 at 1 eV, 4.5 at 2 eV, 6.6 at 3 eV and 6.4 at 5 eV. Up to 8 eV, it has a peak of 7.4 at 4.1 eV. For light polarised along c, their ε₂ is already over 1 at 0.3 eV, the lowest energy that is looked at, so no onset is given. A clear window, in which it stays under 1 just above the plasmon, is looked for only where the plasmon lies under 5 eV.", "At 633 nm (1.96 eV) the mean ε is −9.2 + 5.1i, so that −ε₁/ε₂ is 1.8, and a flat surface reflects 75%, as a mean over polarisations. By axis, ε is −8.0 + 5.5i along a, −8.4 + 5.4i along b and −11 + 4.4i along c. By axis it reflects 70% along a, 72% along b and 82% along c, a contrast of 11 points by the unrounded values.", "It reflects 35% at 450 nm, 56% at 550 nm and 77% at 650 nm. In daylight that is a lightness L* of 81, with a* = 7 (red is positive and green negative) and b* = 24 (yellow is positive and blue negative), for a chroma of 25.", "An opaque piece absorbs 27% of sunlight (AM1.5G), and a free film 10 nm thick, with its ε averaged over directions, would pass 55% of daylight.", "A sphere of it in water, far smaller than the wavelength, has a cross-section for absorption, in μm² for each μm³, of 34 from 400 to 700 nm and 2.4 from 700 to 1350 nm, as means over photon energy. Between 0.5 and 5 eV its most prominent peak is at 2.37 eV, where it is 47 and ε is −4.1 + 4.9i for the polarisation that absorbs most. The sphere's plasmon needs ε₁ near −3.5 and a small ε₂.", "From 800 to 2500 nm the transitions between bands give a mean ε₂ of 28. Within that range their ε₂ is 86 at 0.5 eV, 41 at 0.75 eV, 22 at 1 eV, 11 at 1.25 eV and 6.4 at 1.5 eV.", "From 2.69 eV to 2.91 eV, ε₁ is negative for one polarisation and positive for another, and that is the widest of several such stretches. But to count as hyperbolic it has to be larger in size than ε₂ in both, and no such range is 0.05 eV wide. Within that stretch it comes nearest at 2.79 eV, where ε is 0.28 + 6.3i along a, 0.52 + 6.6i along b and −0.45 + 6.0i along c.", "These values are from the mean of the spectra on several k-meshes, whose plasma energies are 6.3, 6.5 and 7.0 eV. The scatter of the plasma energy between VASP's k-meshes moves the following too much for them to count, so they are set aside: plasma energy of the free electrons, 6.60 eV; least plasma energy over polarisations, 6.15 eV."]}], "notes_on_the_results": {"notes": ["The free electrons' plasma energy is 6.70 eV (6.7 along a, 6.3 along b and 7.1 along c). The plasmon is given for light polarised along c, where the crystal conducts best. That polarisation's ε₁ first rises through zero at 2.84 eV, but with an ε₂ of 6.0 that is too damped to count as a plasmon. The lowest zero that is sharp, or has little loss, is the plasmon at 17.61 eV.", "Up to 8 eV, the mean ε₂ of the transitions between bands has a local peak of 7.6 at 4.0 eV. For light polarised along c, the ε₂ of the transitions between bands is already over 1 at 0.3 eV, the lowest energy that is looked at, so no onset is given. A clear window, in which it stays under 1 just above the plasmon, is looked for only where the plasmon lies under 5 eV.", "At 633 nm, by axis, ε is −7.7 + 5.1i along a, −7.7 + 4.9i along b and −10 + 4.2i along c. Depending on the polarisation, it reflects 71% along a, 71% along b and 81% along c, a contrast of 10 points.", "Between 0.5 and 5 eV, a small sphere of it in water absorbs with its most prominent peak at 2.36 eV, where its cross-section for each volume is 47 μm² per μm³ and ε is −4.0 + 4.7i for the polarisation that absorbs most. The sphere's plasmon needs ε₁ near −3.5 and a small ε₂.", "From 2.64 eV to 2.83 eV, ε₁ is negative for one polarisation and positive for another, and that is the widest of several such stretches. But to count as hyperbolic it has to be larger in size than ε₂ in both, and no such range is 0.05 eV wide. Within that stretch it comes nearest at 2.72 eV, where ε is 0.13 + 6.3i along a, 0.60 + 6.0i along b and −0.59 + 5.7i along c."]}, "run_times": {"this_property": ["Our DFT code, r²SCAN single point with independent-particle optics (12 atoms, 360 k-points, 180-point k-mesh for the optics, 167 bands, k·p interpolation between the k-points): 2.9 min on 4 vCPUs (AMD EPYC)."]}}